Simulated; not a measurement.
{"formula": "PbNi3(P2O7)2", "space_group": "P2_1/c", "property": "band gap", "method": {"name": "HSE06, without phonons or spin–orbit coupling, but for the values that name the coupling", "program": "dft", "known_error": "In our tests on 44 magnetic insulators of 3d metals, HSE06 missed the measured gap, mostly an edge of absorption, by 0.7 eV on average, and was usually too wide."}, "notes": ["Excitations within a partly filled d shell can absorb light far below this gap.", "That is with the moments along c, and is only an estimate, since a magnet's band edges may be other states in the two methods.", "Coordinates of k are in the reciprocal axes of the conventional cell.", "The remaining notes are on the crystal's structure and ground state.", "r²SCAN+U can choose the wrong magnetic order, or give one to a crystal that really has none."], "values": {"band_gap_eV": 5.43, "gap_type": "indirect", "valence_top_at": "zone-boundary point k = (0, 0.5, 0.5)", "conduction_bottom_at": "zone-boundary point k = (0.5, 0, −0.5)", "least_direct_gap_eV": 5.47, "least_direct_gap_at": "zone-boundary point k = (0, 0.5, 0.5)", "band_gap_with_spin_orbit_eV": 5.37, "sizes_of_the_largest_moments_within_atomic_spheres_μB": {"Ni": 1.75}}, "structure": {"cell": {"a": 7.443, "b": 7.697, "c": 9.482, "beta": 112.26}, "sites": [["Pb", "2a", 0, 0, 0], ["Ni", "2b", 0.5, 0, 0], ["Ni", "4e", 0.3169, 0.1257, 0.4744], ["P", "4e", 0.1038, 0.0582, 0.7001], ["P", "4e", 0.3892, 0.7032, 0.1942], ["O", "4e", 0.1011, 0.5227, 0.8101], ["O", "4e", 0.1269, 0.1776, 0.5814], ["O", "4e", 0.1815, 0.6297, 0.178], ["O", "4e", 0.2333, 0.1187, 0.8631], ["O", "4e", 0.3478, 0.624, 0.6121], ["O", "4e", 0.4736, 0.5745, 0.1135], ["O", "4e", 0.5016, 0.2101, 0.1338]], "relaxed_in": "r²SCAN+U (U = 2.4 eV on Ni)", "starting_structure": "a calculated one from the Materials Project"}, "ground_state": {"method": "r²SCAN+U", "program": "dft", "energy_above_hull_meV_per_atom": 0, "band_gap_eV": 4.22, "band_gap_with_spin_orbit_eV": 4.16, "magnetic_order": "antiferromagnetic"}, "notes_on_the_results": {"notes": ["The gap with spin–orbit coupling is HSE06's, less the 0.06 eV that the coupling takes from the gap in r²SCAN+U on this structure."]}, "run_times": {"this_property": ["HSE06 single point with band energies (44 atoms, 12 k-points, bands at 9 k-points, spin-polarised): 2.2 min on 16 vCPUs (AMD EPYC)."]}}